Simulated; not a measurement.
{"film": "amorphous In–Ga–Mg oxide (In:Ga:Mg = 1:1:1)", "defect": "one added H", "series": "Added H atoms in amorphous In–Ga–Mg oxide (In:Ga:Mg = 1:1:1), from site to site", "method": "Plane-wave PAW DFT in our DFT code, at the one k-point (¼, ¼, ¼) and at the film's own fixed lattice. r²SCAN found the structures, with the middle of a smooth cutoff at 330 eV in the searches and then at 540 eV. HSE06, DD-PBE0 and HISS are single points at those structures, at 510 eV. DD-PBE0 has 1/ε∞ = 0.3 of exact exchange, by the film's calculated ε∞, and HISS is a double range-separated hybrid. An even number of electrons was relaxed without spin, and then tested for a lower magnetic state in r²SCAN, but in the hybrids only at saddles with a narrow gap. \"HSE06, relaxed\" is no single point, but has each structure converged again in HSE06. At each charge DFT relaxed starting structures about the site, and for a full shell that stayed there a learned potential proposed more. The lowest form at the site was taken, which needn't be the lowest in the cell. Where hops were searched, it then settled, step by step, into any lower minimum that it reaches with its electrons kept, either over less than 0.2 eV or, if that minimum is no hop away, by a way no higher than its lowest hop. Values are for the settled form unless they say otherwise. H was searched throughout one sphere, of radius 3.5 Å about an O, so its forms lie at different places. At +1 it's a hydroxyl. At −1 it was searched as H⁻ on metal, and separately as a hydroxyl beside two electrons that metals trap within 4.2 Å of the H, and a level takes the lower of those in each method unless it says otherwise. That second search mostly began by drawing two metals together as the O between them made way, or by making room for a lone pair on any Sn, Sb or Ge. It had no learned potential, hops or settling, so how fast its form arises is unknown, and charge 0 wasn't started from it. A hop moves an O or H by over 1.5 Å to another site, or changes what an H is bonded to. It keeps any trapped electrons at every minimum and saddle on its way, and in r²SCAN has a barrier back of at least 0.15 eV. Its barrier is r²SCAN's highest saddle over the start, with no zero-point energy or correction for images. Where it has several, those within 0.1 eV of that one were tested too, and some lower ones, as where its prefactor is large. Its rate adds the waiting time over any of them that lengthens the wait by a quarter or more in some method. An untested one may still be the slowest. A rate is along that one way, and counts no time in any minimum but the start. A hop's end may fall further. A single hop may be undone, so these aren't the activation energies of diffusion. Climbing-image nudged elastic bands (NEBs) ran towards the likeliest neighbouring minima. A saddle was sought at each hump, and any that converged was relaxed down both sides, until saddles, or NEBs with no hump, joined the two ends, or a few rounds had run. The lowest hops found are given, with each sort of end in turn. Rates are from harmonic transition-state theory with quantum modes and no thermal expansion, times Skodje and Truhlar's tunnelling factor for a parabolic barrier. A prefactor is one saddle's rate divided by exp(−barrier/kT), so it includes the zero-point energy, which the barrier leaves out. Every method's rate has r²SCAN's prefactor, in which any other mode within 15 cm⁻¹ of zero counts as 15. The modes are the whole cell's, at the lower cutoff. Structures and charges are r²SCAN's. A metal counts as bonded to O and to H within 2.65 and 2.45 Å for In, 2.35 and 2.2 Å for Ga and 2.65 and 2.45 Å for Mg. A bond to O is broken or made if it passes that by 0.15 Å on both sides. Coordinates are in Å from the O, the vacant site, the H or the middle of two H.", "film's_making": "The film is modelled by 6 cubic and periodic cells of 154 atoms, with no surface and no hydrogen of their own. They're fully oxidised (In at +3, Ga at +3, Mg at +2), so no cation dopes them, and they have no carriers. A learned potential cooled each from a melt, at 30 K/ps from 1,900 to 700 K, at no pressure. Its cations began mixed at random, and cells so small can't show whether they would separate. r²SCAN relaxed the cells to zero pressure, though a cube keeps a shear stress, mostly of 1 to 2 GPa, and aged them: it put a vacancy (neutral, and +2) or a proton at each O, or a hydride beside each metal atom, relaxed, undid that and relaxed again, and kept forms that were over 0.04 eV lower with no O–O or metal–metal bond. A wider search can still find lower ones. A sputtered or ALD film isn't made so, and its structure may differ.", "known_errors": "A random sample of defects was repeated, across some tens of amorphous oxides of In or Sn with various other cations. At the same structures, 55 r²SCAN barriers differed in VASP by 0.04 eV (root mean square; 5% of their mean). Against the RPA at the same structures, 227 barriers differed by 14% of their mean in r²SCAN, 8% in HSE06, 7% in DD-PBE0 and 18% in HISS (root mean squares). On average r²SCAN's were 7% lower, and HISS's 7% higher. The following tests are of the same methods in amorphous In–Ga–Zn oxides, and not in this film. At 34 sites r²SCAN's search was repeated with twice the effort and another seed. Of their 50 lowest barriers, 37 stayed within 0.05 eV. The rest moved by a median of 24%, and three several-fold, mostly as the defect began in another form. At the full cutoff and with opposite finite differences, 12 hops' r²SCAN prefactors moved by 0.08 of a decade (root mean square; 20%), but the harmonic approximation itself wasn't tested. Converged again in cells eight times as large, in r²SCAN at the lower cutoff, 61 barriers moved by 0.10 eV (root mean square; 12% of their mean), and most where the defect rearranges the film widely. Nine more had saddles whose filled level lay over r²SCAN's conduction edge or within 0.3 eV of it, and at least four of those ionised. Even with their electrons kept at the defect, the nine fell by 25% on average (17% in HSE06 at those structures), and two by over 75%. ", "lab_check": "Nothing that this method gives for defects in this film has been checked against measurements. Against six measured amorphous oxides with Sn or Mg, HSE06's gaps were on average 31% too narrow, and HISS's and DD-PBE0's 12 and 15% off (root mean squares). What follows is of the same method in oxides of In, Ga and Zn alone. We found no measurement of single hops in a film, or of H⁻'s, so only H⁺'s long-range diffusion was tested. For H⁺ in crystalline In₂O₃, HSE06's diffusivity at 450 °C was 6 times the measured one, within our bar of 30 times, but its activation energy was 44% (0.21 eV) too high, which misses our bar of 25%. In amorphous InGaZnO₄, HSE06's diffusivity (a geometric mean of eight cells) was off from four measured ones by a factor of 12 (from the logarithms' root mean square), within the bar of 30, being about 12 times too low at 100 °C and 19 times too high at 400. Its activation energy was 54% (0.44 eV) over the slope through those four, which misses the bar of 25%, and the other methods' were 46 to 68% over. The search was widened after the first comparison, in which HSE06 had a factor of 14 and 61%. The four are from one study, by way of a later paper's figure, of films rich in H whose ratio we took to be 1:1:1, and don't lie on one line: deuterium's slope up to 200 °C is 0.89 eV, and H's from 300 °C is 1.29. In crystalline ZnO, where we set no bar as measured slopes disagree, HSE06's diffusivity at 300 °C was about 85 times two measured ones, which traps may lower. Models of films' anneals and transistors' drift that were built on like calculations have missed their tests against measurements.", "cell": {"atoms": "In22 Ga22 Mg22 O88", "side_Å": 12.46, "film's_density_g/cm³": 5.2}, "site": "cell 4, site 123, an O that was chosen at random, apart from its cell's others", "charges": [{"charge": "+1", "start": {"hydrogen_is": "a hydroxyl", "hydrogen": [{"nearest_O_Å": 1.005, "next_O_Å": 1.57, "between_those_O_Å": 2.54, "nearest_O's_metals": "Ga at 1.96 Å (5 O), In at 2.14 Å (5 O), In at 2.28 Å (5 O)", "Bader_charge_e": 0.62}]}, "search": "30 relaxations at neighbouring places, 70 NEBs and 92 saddles", "hops": [{"hop": "the proton moves to another O", "saddles_on_the_way": 1, "H_moves_Å": [1.76], "film's_change": {"furthest_move": "Ga by 0.91 Å", "move_over_0.5_Å": "1 Ga and 1 In", "bonds_broken": "2 In–O, 1 Ga–O and 1 Mg–O", "bonds_made": "2 In–O, 1 Ga–O and 1 Mg–O"}, "saddle": {"its_unstable_mode_moves_most": "H", "hydrogen": [{"nearest_O_Å": 0.986, "next_O_Å": 1.76, "between_those_O_Å": 2.62, "nearest_O's_metals": "Ga at 1.94 Å (5 O), In at 2.16 Å (6 O), In at 2.28 Å (6 O)", "Bader_charge_e": 0.61}], "atoms_within_3.5_Å_of_the_moving_H_xyz": "H 0.00 0.00 0.00; O 0.40 -0.44 -0.79; O -1.36 0.99 0.52; O 1.60 1.13 0.98; In -1.36 0.22 -1.84; Ga -0.08 1.62 1.75; Ga 0.15 -2.36 -0.71; In 1.87 1.15 -1.52; O -0.01 2.00 -1.99; O -1.62 -1.91 -1.46; O 1.88 -2.32 0.37; In 2.73 -0.68 1.34", "imaginary_wavenumber_cm⁻¹": 71}, "end": {"hydrogen_is": "a hydroxyl", "hydrogen": [{"nearest_O_Å": 0.99, "next_O_Å": 1.67, "between_those_O_Å": 2.63, "nearest_O's_metals": "Ga at 1.89 Å (4 O), In at 2.21 Å (5 O)", "Bader_charge_e": 0.62}]}, "end_over_the_start_eV": {"r²SCAN": -0.3, "HSE06": -0.24, "DD-PBE0": -0.23, "HISS": -0.24, "HSE06, relaxed": -0.26}, "barrier_eV": {"r²SCAN": 0.24, "HSE06": 0.35, "DD-PBE0": 0.38, "HISS": 0.46, "HSE06, relaxed": 0.35}, "barrier's_range_across_methods": {"eV": 0.22, "percent_of_their_mean": 61}, "zero-point_change_eV": -0.05, "rates": {"100 °C": {"prefactor_THz": 91.0, "log10_of_the_rate_per_second": {"r²SCAN": 10.7, "HSE06": 9.2, "DD-PBE0": 8.8, "HISS": 7.8, "HSE06, relaxed": 9.2}, "range_in_decades": 2.9, "H's_rate_over_D's": 1.0}, "250 °C": {"prefactor_THz": 83.0, "log10_of_the_rate_per_second": {"r²SCAN": 11.6, "HSE06": 10.5, "DD-PBE0": 10.2, "HISS": 9.5, "HSE06, relaxed": 10.5}, "range_in_decades": 2.1, "H's_rate_over_D's": 1.0}, "400 °C": {"prefactor_THz": 81.0, "log10_of_the_rate_per_second": {"r²SCAN": 12.1, "HSE06": 11.3, "DD-PBE0": 11.0, "HISS": 10.5, "HSE06, relaxed": 11.3}, "range_in_decades": 1.6, "H's_rate_over_D's": 1.0}}}, {"hop": "the proton moves to another O", "saddles_on_the_way": 3, "at_the_highest": "H turns on its O", "H_moves_Å": [3.02], "film's_change": {"furthest_move": "O by 0.60 Å", "move_over_0.5_Å": "2 O", "bonds_made": "1 In–O"}, "saddle": {"its_unstable_mode_moves_most": "H", "hydrogen": [{"nearest_O_Å": 0.966, "next_O_Å": 2.73, "between_those_O_Å": 3.64, "nearest_O's_metals": "Ga at 1.91 Å (4 O), In at 2.27 Å (6 O)", "Bader_charge_e": 0.55}], "atoms_within_3.5_Å_of_the_moving_H_xyz": "H 0.00 0.00 0.00; O -0.17 0.82 -0.48; Ga -1.94 1.25 0.13; In 1.89 -1.74 -0.19; In 1.77 1.97 -0.28; O 1.21 -1.69 1.77; O 2.78 0.07 -0.53; O -1.13 -0.88 -2.46; O 1.38 1.64 1.87; O -2.04 1.29 1.93; O 0.53 -2.83 -1.35; In 0.20 0.56 -3.17; O -3.26 0.59 -0.97", "imaginary_wavenumber_cm⁻¹": 257}, "end": {"hydrogen_is": "a hydroxyl", "hydrogen": [{"nearest_O_Å": 1.014, "next_O_Å": 1.63, "between_those_O_Å": 2.55, "nearest_O's_metals": "Ga at 1.93 Å (4 O), In at 2.22 Å (4 O), In at 2.49 Å (6 O)", "Bader_charge_e": 0.62}]}, "end_over_the_start_eV": {"r²SCAN": 0.12, "HSE06": 0.12, "DD-PBE0": 0.12, "HISS": 0.14, "HSE06, relaxed": 0.12}, "barrier_eV": {"r²SCAN": 0.55, "HSE06": 0.57, "DD-PBE0": 0.57, "HISS": 0.59, "HSE06, relaxed": 0.57}, "barrier's_range_across_methods": {"eV": 0.03, "percent_of_their_mean": 6}, "zero-point_change_eV": -0.02, "rates": {"100 °C": {"prefactor_THz": 35.0, "log10_of_the_rate_per_second": {"r²SCAN": 6.1, "HSE06": 5.8, "DD-PBE0": 5.9, "HISS": 5.6, "HSE06, relaxed": 5.8}, "range_in_decades": 0.4, "H's_rate_over_D's": 1.2}, "250 °C": {"prefactor_THz": 41.0, "log10_of_the_rate_per_second": {"r²SCAN": 8.3, "HSE06": 8.1, "DD-PBE0": 8.1, "HISS": 8.0, "HSE06, relaxed": 8.1}, "range_in_decades": 0.3, "H's_rate_over_D's": 1.1}, "400 °C": {"prefactor_THz": 45.0, "log10_of_the_rate_per_second": {"r²SCAN": 9.5, "HSE06": 9.4, "DD-PBE0": 9.4, "HISS": 9.3, "HSE06, relaxed": 9.4}, "range_in_decades": 0.2, "H's_rate_over_D's": 1.1}}}], "notes": ["It also shifts to and from a neighbouring place, over less than 0.2 eV and with too low a barrier back to count as a hop.", "1 of the lowest hops didn't hold at the full cutoff."]}, {"charge": "−1", "start": {"hydrogen_is": "H on metal", "hydrogen": [{"nearest_O_Å": 2.481, "its_metals": "In at 1.92 Å (4 O), Ga at 1.94 Å (4 O)", "Bader_charge_e": -0.48}]}, "search": "22 relaxations at neighbouring places, 20 NEBs and 25 saddles", "ionising": "It can give electrons to the conduction band, as it becomes a hydroxyl. In r²SCAN the lowest such way found has its top 1.48 eV over the start. That is only an upper bound, and has no rate, since the band lies well over its true edge at this k-point.", "hops": [{"hop": "H moves among the metals", "saddles_on_the_way": 2, "H_moves_Å": [4.35], "film's_change": {"furthest_move": "O by 0.58 Å", "move_over_0.5_Å": "1 O and 1 In", "bonds_broken": "1 In–O", "bonds_made": "1 Ga–O"}, "saddle": {"its_unstable_mode_moves_most": "H", "hydrogen": [{"nearest_O_Å": 2.472, "its_metals": "In at 1.87 Å (4 O)", "Bader_charge_e": -0.47}], "atoms_within_3.5_Å_of_the_moving_H_xyz": "H 0.00 0.00 0.00; In -0.13 1.33 -1.31; Ga 1.66 -0.88 -1.22; O -0.03 -0.73 -2.36; O 1.89 0.94 -1.61; O 1.22 -2.37 -0.13; O -0.10 2.68 0.30; O -0.87 0.63 2.69; O -1.01 -1.96 2.11; O -2.91 -0.84 0.47; Mg -1.84 -2.48 0.22; Ga -2.34 -0.33 2.12; O 3.37 -0.87 -0.10", "imaginary_wavenumber_cm⁻¹": 197}, "end": {"hydrogen_is": "H on metal", "hydrogen": [{"nearest_O_Å": 2.445, "its_metals": "In at 1.82 Å (4 O), Mg at 2.09 Å (5 O)", "Bader_charge_e": -0.52}]}, "end_over_the_start_eV": {"r²SCAN": 0.63, "HSE06": 0.6, "DD-PBE0": 0.59, "HISS": 0.59, "HSE06, relaxed": 0.6}, "barrier_eV": {"r²SCAN": 1.03, "HSE06": 0.95, "DD-PBE0": 0.93, "HISS": 0.92, "HSE06, relaxed": 0.95}, "barrier's_range_across_methods": {"eV": 0.11, "percent_of_their_mean": 11}, "zero-point_change_eV": 0.01, "rates": {"100 °C": {"prefactor_THz": 2.4, "log10_of_the_rate_per_second": {"r²SCAN": -1.6, "HSE06": -0.5, "DD-PBE0": -0.2, "HISS": -0.1, "HSE06, relaxed": -0.4}, "range_in_decades": 1.5, "H's_rate_over_D's": 1.2}, "250 °C": {"prefactor_THz": 2.6, "log10_of_the_rate_per_second": {"r²SCAN": 2.4, "HSE06": 3.2, "DD-PBE0": 3.4, "HISS": 3.5, "HSE06, relaxed": 3.3}, "range_in_decades": 1.1, "H's_rate_over_D's": 1.2}, "400 °C": {"prefactor_THz": 2.7, "log10_of_the_rate_per_second": {"r²SCAN": 4.7, "HSE06": 5.3, "DD-PBE0": 5.4, "HISS": 5.5, "HSE06, relaxed": 5.3}, "range_in_decades": 0.8, "H's_rate_over_D's": 1.1}}}, {"hop": "from H on metal to a hydroxyl", "saddles_on_the_way": 1, "H_moves_Å": [1.92], "film's_change": {"furthest_move": "O by 0.79 Å", "move_over_0.5_Å": "1 O", "bonds_broken": "1 In–O", "bonds_made": "1 In–O and 1 Mg–O"}, "saddle": {"its_unstable_mode_moves_most": "H", "hydrogen": [{"nearest_O_Å": 1.452, "its_metals": "In at 1.83 Å (3 O)", "Bader_charge_e": 0.0}], "atoms_within_3.5_Å_of_the_moving_H_xyz": "H 0.00 0.00 0.00; O -0.38 -0.21 -1.39; In 1.55 -0.39 0.88; O 0.42 2.35 -0.22; Ga -0.98 1.99 1.02; O 1.09 -2.26 -0.38; Ga -0.65 -2.10 -1.36; In 0.95 1.38 -2.17; O -2.42 1.32 0.01; In -2.26 0.51 -1.96; O 2.38 -0.23 -2.43; O 3.34 0.73 0.50", "imaginary_wavenumber_cm⁻¹": 1081}, "end": {"hydrogen_is": "a hydroxyl", "hydrogen": [{"nearest_O_Å": 0.988, "next_O_Å": 2.42, "between_those_O_Å": 2.94, "nearest_O's_metals": "Ga at 1.99 Å (5 O), In at 2.14 Å (5 O), In at 2.35 Å (6 O)", "Bader_charge_e": 0.51}], "trapped_electrons": {"of_the_highest_filled_level": "In with 3 O has 29% (and gains 0.91 e)"}}, "end_over_the_start_eV": {"r²SCAN": 0.67, "HSE06": 0.63, "DD-PBE0": 0.7, "HISS": 0.88}, "barrier_eV": {"r²SCAN": 1.29, "HSE06": 1.32, "DD-PBE0": 1.39, "HISS": 1.54, "HSE06, relaxed": 1.33}, "barrier's_range_across_methods": {"eV": 0.25, "percent_of_their_mean": 18}, "zero-point_change_eV": -0.05, "rates": {"100 °C": {"prefactor_THz": 87.0, "log10_of_the_rate_per_second": {"r²SCAN": -3.4, "HSE06": -3.9, "DD-PBE0": -4.8, "HISS": -6.8, "HSE06, relaxed": -4.1}, "range_in_decades": 3.4, "H's_rate_over_D's": 2.4}, "250 °C": {"prefactor_THz": 46.0, "log10_of_the_rate_per_second": {"r²SCAN": 1.3, "HSE06": 0.9, "DD-PBE0": 0.3, "HISS": -1.1, "HSE06, relaxed": 0.8}, "range_in_decades": 2.4, "H's_rate_over_D's": 1.7}, "400 °C": {"prefactor_THz": 36.0, "log10_of_the_rate_per_second": {"r²SCAN": 3.9, "HSE06": 3.7, "DD-PBE0": 3.2, "HISS": 2.1, "HSE06, relaxed": 3.6}, "range_in_decades": 1.9, "H's_rate_over_D's": 1.6}}, "notes": ["At the end, relaxing in HSE06 led to another structure, with a move of 0.9 Å, so that has no value."]}]}], "note_on_the_runs": "A run of rough relaxations has up to four, with the time of all and the steps of the longest.", "run_times": ["rough r²SCAN relaxations of a search, in our DFT code, 15 runs (155 atoms): 120 to 713 s each on 4 vCPUs (AMD EPYC, Intel Xeon).", "rough r²SCAN bands, with their saddles and descents, in our DFT code, 90 runs (155 atoms): 242 to 8,008 s each on 4 vCPUs (AMD EPYC, Intel Xeon).", "r²SCAN saddle search and single point, in our DFT code, 5 runs (155 atoms): 366 to 1,114 s each on 8 vCPUs (Intel Xeon).", "single points in HSE06, DD-PBE0, HISS, with the search for lower states, in our DFT code, 9 runs (155 atoms): 38 to 68 s each on one H100.", "HSE06 saddle search and single point, in our DFT code, 4 runs (155 atoms): 26 to 31 s each on one H100.", "r²SCAN relaxation and single point, in our DFT code, 5 runs (155 atoms): 251 to 998 s each on 8 vCPUs (Intel Xeon).", "HSE06 relaxation and single point, in our DFT code, 5 runs (155 atoms): 21 to 42 s each on one H100.", "the whole cell's rough r²SCAN force constants, by finite differences, in our DFT code, 7 runs (155 atoms): 162 to 210 s each on one H100."]}